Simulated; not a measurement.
{"formula": "MoN2F5", "space_group": "Immm", "property": "Bader charges", "method": {"name": "r²SCAN+U+rVV10 (U = 2.7 eV on Mo), with Bader's analysis of the density", "program": "our DFT code", "known_error": "In our tests on over 100 crystals, our DFT code's and VASP's mean charges of an element differed by 0.01 e in the median, and by about 0.3 e at most, in perchlorates, where our DFT code's match a calculation with all the electrons."}, "notes": ["Sites are numbered by element in the order of the structure's list, and are given only where an element's atoms differ by 0.05 e or more.", "A Bader charge is not an oxidation state: in a salt it's usually smaller, and in an alloy it also counts how the atoms share the space.", "Our own script averages the atoms' charges, and gives any maximum of the density on a bond between two like atoms of a non-metal or metalloid to those atoms.", "The remaining notes are on the crystal's structure and ground state.", "r²SCAN+U+rVV10 can choose the wrong magnetic order, or give one to a crystal that really has none.", "A U can give moments to a compound with one d electron that really has none, as it does the metal SrVO₃, and VO₂, whose ions really pair."], "caution": "The crystal's structure or ground state is in some doubt; see the notes after the results.", "values": {"mean_charges_e": {"Mo": 3.0, "N": 0.01, "F": -0.6}, "charges_of_unlike_sites_e": {"F1": -0.68, "F2": -0.58}, "mean_basin_volumes_Å3": {"Mo": 9.1, "N": 16.9, "F": 15.5}}, "structure": {"cell": {"a": 4.015, "b": 7.359, "c": 8.681}, "sites": [["Mo", "2a", 0, 0, 0], ["N", "4h", 0, 0.0743, 0.5], ["F", "2b", 0, 0.5, 0.5], ["F", "8l", 0, 0.1715, 0.1548]], "relaxed_in": "r²SCAN+U+rVV10 (U = 2.7 eV on Mo)", "starting_structure": "a calculated one from the Alexandria database"}, "ground_state": {"method": "r²SCAN+U+rVV10", "program": "our DFT code", "energy_above_hull_meV_per_atom": 50, "magnetic_order": "antiferromagnetic"}, "notes_on_the_results": {"notes": ["The basins leave out 6% of the cell, where the density is under 0.001 electrons per bohr³.", "The remaining notes are on the crystal's structure and ground state.", "The gap in r²SCAN+U+rVV10 may be too narrow, but a U on Mo or W can also open a gap in a crystal that is really a metal."]}, "run_times": {"this_property": ["Our DFT code, r²SCAN+U+rVV10 single point with Bader charges (16 atoms, 180 k-points, spin-polarised): 26 s on 16 vCPUs (AMD EPYC)."]}}